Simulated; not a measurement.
{"material": "amorphous SiO₂/largely crystalline HfO₂ with an oxide layer of Po, at 3.6×10¹⁴ cations/cm²", "family": "thinner and thicker dipole layers between amorphous silica and largely crystalline hafnia", "design": {"dopant": "Po", "codopant": null, "share": 50, "cations": 4}, "added_cations_1e14_per_cm2": {"Po": 3.63}, "method": "Learned potentials made this structure. NEP89 quenched the two films, and PET-MAD relaxed them, and then, with every mass set to 25 u, melted the middle of the stack at 5000 K, held it at 3200 K for 4.5 ps, cooled it to 1400 K in 9 ps and then to 100 K, and relaxed it. r²SCAN at 500 eV (PAW, Γ point, dipole correction) then relaxed it for up to 12 steps, towards 0.12 eV/Å. Atoms tagged 0 stayed where the potentials put them, and those tagged 2 moved as one body. The undoped stacks' and crystalline oxides' values were calculated beforehand in the DFT code, with the same PAW files. A threshold shift is the vacuum step of a blank, which is the same stack with a layer of HfO₂, less this stack's. The blank's layer has as many cations as this one. What HSE06 adds to the blank is taken from a blank with eight. No cell was tested for whether bonds still join the silica to the hafnia.", "check_against_measurements": "At this dose the method failed its check. With La, Al and Y, mean shifts from the blank were 0.165 V off, where predicting no shift gives 0.166, though the three came out in the measured order. From the stack with no layer, which wasn't the check's zero, they were 0.05 V off. The measured values were interpolated or scaled from other doses, and the other elements and quantities are unchecked at this one. No measured shift was compared for Po.", "limits": "There is no silicon channel, gate metal or fixed charge, and the layer was put at the interface by hand. The potentials have no explicit long-range electrostatics. PET-MAD's energies favour large dipoles more than r²SCAN's do, so it probably exaggerates differences between layers. The slab's free faces can set its gap. The melt's height is fixed by an assumed volume for each oxide, which the added thickness mostly repeats.", "note": "This is one small glass. Its step scatters from glass to glass by 0.6 to 1.2 V, depending on the layer, so only the mean of many is a prediction. A state's shares are as the DFT code divides it among the atoms, and another division would give other shares.", "zero_of_the_shifts": "The blank only adds HfO₂ to HfO₂, which should shift nothing, yet its vacuum step lies 0.21 ± 0.05 V from that of the stack with no layer, for an unknown cause. So the zero of these shifts is unsure by about that much, and those from the blank were mostly more negative than the measured ones.", "threshold_shift_of_all_cells_V": {"mean": -0.795, "standard_error": 0.072, "cells": 125, "mean_from_the_stack_with_no_layer": -0.567}, "r2SCAN": {"vacuum_step_hafnia_less_silica_eV": 0.602, "slab_gap_eV": 2.528, "highest_filled_state_shares": {"Si": 0.0, "O": 0.95, "Hf": 0.05, "Po": 0.0}, "lowest_empty_state_shares": {"Si": 0.02, "O": 0.48, "Hf": 0.07, "Po": 0.43}, "threshold_shift_V": -2.409, "largest_force_left_eV_per_angstrom": 0.059, "dopants": {"Po": {"effective_coordination_number": 3.35, "oxygen_bond_angstrom": 2.058, "share_of_its_oxygens_on_Si": 0.43, "share_of_its_oxygens_on_Hf": 0.57}}, "Si_O_Si_bridges": 43, "oxygens_on_one_Si": 10, "O_O_bonds": 0}, "structure_from_the_learned_potentials": {"cell_angstrom": [10.5, 10.5, 28.0], "elements": "Si O O Si O O Si O O O O O O O O O O O Si Si O Si O O O O Si Si O O Si O O Si Si O Si O Si Si O O O O Si Si O O O O O O O Si Si O O O Si Si Si O O Si O O O Si O O O Si O Hf Hf O Hf O O O Hf O O Hf O O O O O O Hf Hf Hf O O O O Hf O Hf Hf O O Hf Hf O O Hf O Hf Hf O Hf O Hf O Hf O O O O O Hf O O Hf O O O Hf O O O O O O O O O O O Hf O Hf Po O O O O Po O O O Po Po O", "tags": "110110010111001001101111011001000100010100000111100100100011011010001010111222122112212221121211222211121221122221121111221122121121211221221112111111111111", "positions_angstrom": [[3.624, 9.43, 13.033], [3.687, 6.87, 9.71], [6.627, 9.704, 5.407], [8.904, 0.917, 10.196], [4.834, 2.715, 14.432], [6.718, 4.893, 7.601], [4.509, 2.993, 8.314], [5.885, 2.93, 9.182], [7.6, 8.615, 7.699], [9.153, 0.528, 11.734], [5.498, 6.092, 11.338], [7.463, 0.114, 9.751], [5.556, 5.339, 5.264], [1.045, 4.351, 5.924], [3.636, 9.984, 9.921], [8.348, 3.036, 8.264], [1.243, 9.675, 5.538], [7.513, 4.798, 10.132], [0.863, 4.448, 12.472], [0.204, 8.68, 6.314], [4.308, 8.359, 11.989], [5.491, 1.254, 14.29], [2.552, 10.367, 12.194], [8.943, 8.487, 9.897], [4.457, 6.346, 7.383], [6.633, 1.294, 13.046], [4.856, 7.451, 10.725], [7.862, 9.688, 6.484], [9.864, 2.401, 6.227], [0.161, 3.405, 13.565], [4.021, 10.445, 8.423], [7.293, 3.114, 5.816], [2.915, 6.08, 5.29], [0.686, 2.687, 9.872], [3.371, 5.82, 8.446], [4.822, 3.277, 6.734], [7.117, 3.914, 8.844], [9.898, 0.295, 9.105], [1.555, 5.878, 6.18], [6.92, 5.37, 11.548], [3.652, 4.265, 8.863], [3.831, 10.454, 5.303], [1.917, 5.953, 7.761], [3.85, 1.557, 8.513], [6.113, 4.17, 6.262], [2.189, 10.413, 10.626], [6.134, 8.27, 9.979], [1.071, 3.844, 10.952], [2.604, 8.772, 14.156], [1.891, 1.73, 6.156], [5.171, 9.845, 7.442], [1.622, 1.373, 10.212], [8.015, 0.734, 6.972], [0.844, 2.901, 6.66], [9.206, 6.581, 13.166], [9.223, 9.119, 5.806], [2.683, 10.059, 7.588], [0.941, 3.118, 8.274], [10.31, 9.258, 9.38], [7.452, 8.986, 9.311], [2.395, 0.167, 6.101], [6.749, 4.115, 12.567], [1.491, 2.444, 17.47], [8.362, 2.306, 6.793], [1.067, 9.246, 10.39], [4.749, 7.971, 5.384], [0.517, 7.113, 5.922], [4.431, 6.442, 5.769], [7.895, 6.479, 12.191], [0.293, 8.938, 7.921], [9.586, 2.431, 10.256], [5.069, 9.499, 5.843], [10.342, 7.242, 19.039], [8.133, 0.428, 16.224], [0.726, 8.86, 18.178], [3.681, 9.0, 20.917], [4.798, 7.251, 21.206], [6.163, 0.248, 22.678], [8.825, 0.188, 14.24], [3.679, 5.505, 20.918], [4.796, 0.25, 21.203], [7.46, 6.351, 17.413], [8.053, 9.056, 16.67], [7.462, 8.994, 22.307], [3.681, 2.002, 20.916], [8.004, 1.335, 18.06], [8.931, 5.497, 20.918], [6.207, 1.994, 20.72], [8.606, 0.244, 22.728], [2.458, 4.253, 15.722], [8.221, 4.811, 16.165], [2.213, 8.998, 22.31], [0.616, 5.442, 18.432], [3.357, 3.752, 22.73], [1.671, 1.244, 14.786], [4.94, 3.716, 19.145], [8.606, 3.743, 22.727], [4.796, 3.753, 21.204], [8.611, 7.246, 22.734], [7.458, 1.994, 22.304], [6.786, 7.728, 15.951], [9.556, 8.198, 13.113], [6.318, 0.789, 15.602], [2.21, 2.001, 22.306], [5.996, 5.416, 18.517], [0.914, 3.751, 22.68], [8.933, 8.994, 20.917], [4.509, 8.986, 18.413], [2.223, 4.974, 13.13], [10.05, 7.246, 21.209], [10.046, 3.746, 21.204], [0.962, 8.989, 20.726], [7.461, 5.495, 22.307], [10.379, 0.086, 18.953], [6.112, 2.042, 18.512], [3.362, 7.253, 22.736], [10.144, 1.951, 18.314], [3.889, 6.396, 14.701], [9.849, 1.676, 16.312], [5.162, 0.249, 19.082], [6.209, 8.992, 20.722], [6.169, 7.246, 22.68], [3.297, 3.487, 17.604], [0.402, 9.44, 16.24], [6.164, 3.749, 22.678], [2.21, 5.501, 22.31], [10.023, 3.785, 19.115], [0.957, 1.994, 20.722], [4.7, 4.943, 16.95], [0.796, 2.896, 15.523], [6.208, 5.496, 20.722], [2.608, 9.173, 18.225], [0.959, 5.495, 20.724], [6.802, 8.469, 14.14], [6.528, 5.65, 15.127], [3.357, 0.252, 22.728], [8.93, 1.993, 20.914], [5.182, 8.52, 16.664], [0.919, 7.245, 22.685], [0.915, 0.25, 22.679], [7.952, 3.142, 14.992], [4.857, 4.681, 14.988], [4.962, 7.137, 19.074], [10.047, 0.245, 21.204], [1.923, 6.282, 14.979], [10.33, 5.718, 12.369], [2.388, 4.795, 18.709], [4.599, 10.492, 13.748], [10.199, 4.485, 16.604], [0.789, 9.998, 14.36], [1.394, 6.8, 17.016], [4.619, 2.058, 17.262], [7.148, 3.842, 17.722], [8.212, 2.67, 13.063], [7.903, 9.488, 12.794], [9.033, 6.106, 14.687]]}, "structure_after_r2SCAN": {"cell_angstrom": [10.5, 10.5, 28.0], "elements": "Si O O Si O O Si O O O O O O O O O O O Si Si O Si O O O O Si Si O O Si O O Si Si O Si O Si Si O O O O Si Si O O O O O O O Si Si O O O Si Si Si O O Si O O O Si O O O Si O Hf Hf O Hf O O O Hf O O Hf O O O O O O Hf Hf Hf O O O O Hf O Hf Hf O O Hf Hf O O Hf O Hf Hf O Hf O Hf O Hf O O O O O Hf O O Hf O O O Hf O O O O O O O O O O O Hf O Hf Po O O O O Po O O O Po Po O", "tags": "110110010111001001101111011001000100010100000111100100100011011010001010111222122112212221121211222211121221122221121111221122121121211221221112111111111111", "positions_angstrom": [[3.704, 9.21, 13.011], [3.726, 6.815, 9.719], [6.627, 9.704, 5.407], [8.91, 0.827, 10.217], [5.003, 2.315, 14.486], [6.718, 4.893, 7.601], [4.509, 2.993, 8.314], [5.883, 2.935, 9.178], [7.6, 8.615, 7.699], [9.11, 0.434, 11.752], [5.567, 5.939, 11.316], [7.477, 0.039, 9.748], [5.556, 5.339, 5.264], [1.045, 4.351, 5.924], [3.678, 9.932, 9.903], [8.348, 3.036, 8.264], [1.243, 9.675, 5.538], [7.581, 4.739, 10.133], [0.969, 4.081, 12.539], [0.204, 8.68, 6.314], [4.422, 8.217, 11.936], [5.675, 0.87, 14.331], [2.645, 10.195, 12.197], [8.973, 8.41, 9.899], [4.457, 6.346, 7.383], [6.799, 0.958, 13.069], [4.946, 7.306, 10.706], [7.862, 9.688, 6.484], [9.864, 2.401, 6.227], [0.31, 2.924, 13.523], [4.021, 10.445, 8.423], [7.293, 3.114, 5.816], [2.915, 6.08, 5.29], [0.711, 2.577, 9.854], [3.371, 5.82, 8.446], [4.822, 3.277, 6.734], [7.117, 3.914, 8.844], [9.918, 0.215, 9.141], [1.555, 5.878, 6.18], [6.952, 5.156, 11.585], [3.652, 4.265, 8.863], [3.831, 10.454, 5.303], [1.917, 5.953, 7.761], [3.85, 1.557, 8.513], [6.113, 4.17, 6.262], [2.24, 10.309, 10.648], [6.211, 8.133, 9.963], [1.148, 3.675, 10.954], [2.738, 8.421, 14.056], [1.891, 1.73, 6.156], [5.171, 9.845, 7.442], [1.638, 1.248, 10.195], [8.015, 0.734, 6.972], [0.844, 2.901, 6.66], [9.277, 6.239, 13.286], [9.223, 9.119, 5.806], [2.683, 10.059, 7.588], [0.941, 3.118, 8.274], [10.343, 9.183, 9.401], [7.484, 8.92, 9.315], [2.395, 0.167, 6.101], [6.745, 3.814, 12.474], [1.631, 1.848, 17.418], [8.362, 2.306, 6.793], [1.107, 9.144, 10.398], [4.749, 7.971, 5.384], [0.517, 7.113, 5.922], [4.431, 6.442, 5.769], [7.956, 6.176, 12.313], [0.293, 8.938, 7.921], [9.599, 2.339, 10.243], [5.069, 9.499, 5.843], [10.478, 6.527, 19.026], [8.319, -0.132, 16.235], [0.944, 8.154, 18.256], [3.831, 8.268, 20.877], [4.948, 6.52, 21.166], [6.313, -0.483, 22.638], [9.026, -0.281, 14.248], [3.829, 4.774, 20.877], [4.946, -0.481, 21.163], [7.565, 5.776, 17.425], [8.366, 8.482, 16.597], [7.612, 8.263, 22.266], [3.831, 1.271, 20.875], [8.177, 0.694, 18.074], [9.081, 4.766, 20.878], [6.357, 1.263, 20.68], [8.756, -0.487, 22.688], [2.558, 3.703, 15.698], [8.35, 4.264, 16.24], [2.363, 8.267, 22.27], [0.814, 4.744, 18.486], [3.507, 3.021, 22.69], [1.82, 0.753, 14.792], [5.105, 3.017, 19.086], [8.756, 3.012, 22.687], [4.945, 3.022, 21.163], [8.76, 6.515, 22.694], [7.608, 1.262, 22.264], [7.076, 7.173, 15.904], [9.707, 7.822, 13.114], [6.538, 0.342, 15.588], [2.36, 1.269, 22.266], [6.142, 4.752, 18.518], [1.064, 3.02, 22.639], [9.082, 8.263, 20.877], [4.718, 8.287, 18.419], [2.326, 4.618, 13.175], [10.2, 6.515, 21.169], [10.196, 3.014, 21.164], [1.111, 8.258, 20.686], [7.611, 4.764, 22.266], [10.536, -0.628, 18.935], [6.248, 1.334, 18.496], [3.512, 6.522, 22.696], [10.358, 1.25, 18.34], [3.949, 6.009, 14.887], [10.004, 1.088, 16.315], [5.356, -0.445, 19.051], [6.359, 8.261, 20.682], [6.319, 6.515, 22.64], [3.487, 2.821, 17.535], [0.71, 8.808, 16.285], [6.314, 3.018, 22.638], [2.36, 4.77, 22.269], [10.178, 3.095, 19.064], [1.107, 1.263, 20.682], [4.873, 4.283, 16.898], [0.892, 2.368, 15.515], [6.358, 4.765, 20.681], [2.823, 8.51, 18.228], [1.108, 4.763, 20.684], [6.935, 8.125, 14.136], [6.665, 5.15, 15.088], [3.506, -0.479, 22.688], [9.08, 1.262, 20.874], [5.501, 7.947, 16.687], [1.069, 6.514, 22.645], [1.065, -0.481, 22.639], [8.181, 2.715, 14.913], [4.958, 4.281, 14.947], [5.078, 6.408, 19.033], [10.196, -0.486, 21.164], [2.017, 5.744, 15.137], [10.349, 5.284, 12.549], [2.596, 4.102, 18.674], [4.731, 10.179, 13.76], [10.349, 3.994, 16.542], [0.95, 9.498, 14.458], [1.632, 6.189, 17.132], [4.741, 1.335, 17.249], [7.33, 3.22, 17.667], [8.268, 2.399, 12.978], [8.066, 9.116, 12.851], [9.055, 5.876, 14.833]]}, "run_times": ["melt and quench of 2 cells with the learned potential PET-MAD, 64 runs (156 atoms): 1,996 to 5,693 s each on 4 vCPUs (AMD EPYC, Intel Xeon).", "r²SCAN relaxation, 128 runs (156 atoms): 351 to 2,498 s each on 16 vCPUs (AMD EPYC, Intel Xeon).", "HSE06 single point, 4 runs (156 atoms): 860 to 1,402 s each on 16 vCPUs (AMD EPYC, Intel Xeon)."]}